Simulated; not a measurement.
{"material": "amorphous SiO₂/largely crystalline HfO₂ with an oxide layer of 50% Al and 50% Dy", "family": "dipole layers between amorphous silica and largely crystalline hafnia", "design": {"dopant": "Al", "codopant": "Dy", "share": 50}, "added_cations_1e14_per_cm2": {"Al": 3.63, "Dy": 3.63}, "method": "Learned potentials made this structure. NEP89 quenched the two films, and PET-MAD relaxed them, and then, with every mass set to 25 u, melted the middle of the stack at 5000 K, held it at 3200 K for 4.5 ps, cooled it to 1400 K in 9 ps and then to 100 K, and relaxed it. r²SCAN in our DFT code at 500 eV (PAW, Γ point, dipole correction) then relaxed it for up to 12 steps, towards 0.12 eV/Å. Atoms tagged 0 stayed where the potentials put them, and those tagged 2 moved as one body. The undoped stacks' and crystalline oxides' values were calculated beforehand in our DFT code, with the same PAW files. A threshold shift is the vacuum step of a blank, which is the same stack with a layer of HfO₂, less this stack's. The learned potential is poor for open 4f shells, so it melted Y in place of Dy, and only the DFT relaxation tells the two apart. There Dy is trivalent, with its 4f electrons held in the core, so their levels are left out of the gap.", "check_against_measurements": "This method missed its check: for six elements, differences between mean shifts were 0.32 V off, where 0.25 was allowed and predicting no change gives 0.44. That supports a large change's direction, and not its size. The other quantities are unchecked. Measured with Al alone, in other stacks: +40 mV for each 10¹⁴/cm² (Suarez-Segovia et al., IEEE Electron Device Letters), and +0.12 V for 0.56 nm of its oxide (Zheng et al., IEEE Transactions on Electron Devices, 2022). Measured with Dy alone, in other stacks: about −0.25 V from a 1 nm cap, of which an unknown share reached the interface (Van Elshocht et al., Journal of Vacuum Science and Technology B 27, 209, 2009).", "limits": "There is no silicon channel, gate metal or fixed charge, and the layer was put at the interface by hand. The potentials have no explicit long-range electrostatics. PET-MAD's energies favour large dipoles more than r²SCAN's do, so it probably exaggerates differences between layers. The slab's free faces can set its gap. The melt's height is fixed by an assumed volume for each oxide, which the added thickness mostly repeats.", "note": "This is one small glass. Its step scatters from glass to glass by 0.6 to 1.2 V, depending on the layer, so only the mean of many is a prediction. A state's shares are as our DFT code divides it among the atoms, and another division would give other shares.", "caution": "Some of these results are doubtful; see the notes after them.", "zero_of_the_shifts": "The blank only adds HfO₂ to HfO₂, which should shift nothing, yet its vacuum step lies 0.26 ± 0.05 V from that of the stack with no layer, for an unknown cause. So the zero of these shifts is unsure by about that much, and those from the blank were mostly more negative than the measured ones. This layer's mean shift is negative from the blank and positive from the stack with no layer, so the calculation doesn't show which way it moves a threshold.", "threshold_shift_of_all_cells_V": {"mean": -0.203, "standard_error": 0.077, "cells": 127, "mean_from_the_stack_with_no_layer": 0.067}, "r2SCAN": {"vacuum_step_hafnia_less_silica_eV": -0.982, "slab_gap_eV": 4.531, "highest_filled_state_shares": {"O": 0.96, "Si": 0.0, "Hf": 0.03, "Dy": 0.0, "Al": 0.01}, "lowest_empty_state_shares": {"O": 0.4, "Si": 0.0, "Hf": 0.59, "Dy": 0.0, "Al": 0.0}, "threshold_shift_V": 0.006, "largest_force_left_eV_per_angstrom": 0.082, "dopants": {"Al": {"effective_coordination_number": 3.96, "oxygen_bond_angstrom": 1.779, "share_of_its_oxygens_on_Si": 0.2, "share_of_its_oxygens_on_Hf": 0.67}, "Dy": {"effective_coordination_number": 5.37, "oxygen_bond_angstrom": 2.252, "share_of_its_oxygens_on_Si": 0.37, "share_of_its_oxygens_on_Hf": 0.74}}, "Si_O_Si_bridges": 42, "oxygens_on_one_Si": 12, "O_O_bonds": 0}, "structure_from_the_learned_potentials": {"cell_angstrom": [10.5, 10.5, 29.0], "elements": "O O O O O O Si O Si Si Si O O O O O Si Si Si O O O O O O Si Si Si O O O Si O O O O Si O O O O Si O O O O Si Si O O Si Si O O Si O O O O O Si Si Si Si O O O Si O O O Si O O Hf O O Hf O Hf O O O Hf O Hf O O O O Hf O Hf Hf Hf Hf O O O O O O Hf O O O Hf O Hf O O O O Hf O O Hf Hf O O O Hf O O Hf O Hf O O O Hf Hf O O O Hf Hf O O O O Hf O O O O Dy Dy O O O O O Dy Al O O Al Dy O O Al Al O", "tags": "10111001101101000101001001100010000101111001000010001111001111100101010121112212222122111221211121121122211112112222121221122112211122122111222111111111111111111111", "positions_angstrom": [[7.747, 4.213, 11.739], [5.072, 6.774, 6.539], [4.46, 7.164, 9.873], [5.611, 2.531, 11.239], [4.637, 9.002, 13.936], [7.881, 7.636, 6.202], [1.552, 8.604, 6.544], [6.583, 8.3, 10.905], [3.279, 5.98, 9.77], [4.148, 9.952, 6.377], [7.136, 9.797, 11.014], [3.621, 5.118, 11.122], [2.979, 3.093, 6.446], [5.611, 5.223, 13.109], [3.766, 5.393, 8.269], [9.77, 1.144, 8.634], [4.413, 2.364, 6.678], [2.876, 6.389, 16.68], [8.202, 1.289, 9.037], [3.496, 6.742, 13.206], [1.189, 4.68, 8.028], [5.832, 3.13, 6.37], [8.313, 6.411, 12.286], [2.469, 7.542, 7.409], [9.342, 5.638, 5.481], [0.566, 8.121, 13.925], [4.795, 1.156, 11.644], [9.357, 4.074, 5.927], [6.7, 7.83, 8.393], [0.802, 9.751, 7.408], [1.635, 6.292, 9.751], [0.252, 5.694, 8.889], [4.373, 0.968, 5.829], [9.897, 6.681, 7.889], [2.63, 5.498, 5.946], [6.965, 5.906, 9.999], [3.447, 0.871, 8.831], [5.136, 1.194, 16.233], [0.426, 9.979, 10.139], [3.252, 4.136, 13.573], [0.031, 8.498, 12.439], [7.42, 2.819, 6.65], [1.883, 1.278, 8.648], [0.152, 4.415, 16.062], [0.444, 3.66, 5.839], [4.423, 2.023, 8.266], [1.805, 4.212, 6.571], [0.62, 0.262, 8.647], [5.961, 0.04, 11.845], [3.784, 10.035, 7.969], [9.432, 7.019, 6.348], [6.34, 7.835, 6.816], [3.153, 7.646, 15.727], [9.651, 5.318, 10.047], [6.089, 7.27, 9.785], [0.834, 6.51, 13.969], [8.34, 2.939, 5.241], [7.462, 1.465, 7.583], [2.05, 8.957, 13.842], [3.786, 0.731, 10.421], [4.048, 5.276, 12.711], [8.282, 5.588, 10.898], [3.382, 8.052, 14.13], [3.541, 6.37, 6.994], [8.438, 3.956, 7.326], [7.373, 0.004, 9.57], [2.795, 9.296, 5.672], [7.214, 2.682, 11.443], [5.598, 9.187, 6.252], [8.595, 9.859, 11.647], [0.24, 7.899, 5.805], [10.212, 9.887, 11.652], [7.854, 3.102, 21.74], [7.156, 0.372, 18.012], [2.428, 6.638, 19.655], [8.043, 4.454, 14.601], [7.854, 10.104, 21.741], [4.016, 1.349, 22.238], [1.74, 0.122, 17.871], [1.35, 6.598, 23.333], [7.898, 1.351, 23.698], [10.382, 6.6, 21.939], [10.381, 3.1, 21.941], [7.87, 3.181, 19.642], [2.645, 4.848, 23.709], [1.351, 3.098, 23.333], [1.468, 6.436, 17.485], [4.572, 10.231, 18.576], [8.836, 1.401, 20.097], [7.898, 4.85, 23.696], [6.605, 3.097, 23.327], [3.907, 8.216, 20.035], [9.268, 4.849, 22.225], [2.507, 3.238, 19.509], [5.304, 4.655, 18.514], [8.209, 9.987, 19.603], [0.204, 1.348, 23.753], [0.943, 2.797, 18.225], [5.643, 8.774, 16.55], [5.458, 1.347, 23.759], [7.859, 2.152, 15.83], [6.047, 2.608, 18.857], [1.351, 10.097, 23.333], [0.204, 4.85, 23.755], [2.604, 6.602, 21.752], [6.675, 4.815, 19.973], [10.384, 4.776, 18.006], [9.174, 4.799, 20.057], [5.73, 10.066, 15.159], [10.38, 10.098, 21.942], [1.485, 8.357, 19.359], [3.271, 1.436, 20.1], [5.129, 10.098, 21.946], [6.604, 6.597, 23.327], [2.645, 1.352, 23.71], [5.457, 8.347, 23.758], [5.292, 8.196, 18.381], [9.268, 1.349, 22.226], [7.665, 10.027, 14.984], [2.603, 3.103, 21.75], [7.855, 6.602, 21.74], [7.939, 6.574, 19.564], [3.878, 6.495, 17.989], [2.646, 8.351, 23.707], [4.017, 8.348, 22.236], [9.176, 8.275, 20.153], [1.337, 4.701, 14.514], [5.458, 4.848, 23.758], [7.897, 8.35, 23.695], [9.435, 9.916, 18.005], [2.764, 10.068, 19.484], [8.578, 0.403, 16.454], [0.203, 8.347, 23.755], [5.129, 3.098, 21.946], [2.328, 2.051, 15.638], [6.605, 10.097, 23.328], [9.268, 8.348, 22.225], [0.672, 3.168, 13.479], [3.711, 3.388, 17.926], [6.386, 6.467, 18.211], [5.129, 6.597, 21.944], [4.016, 4.848, 22.237], [2.603, 10.104, 21.751], [3.833, 4.875, 20.078], [5.918, 4.238, 16.567], [8.02, 2.496, 10.051], [9.244, 2.378, 14.043], [1.911, 1.25, 13.64], [0.138, 0.638, 12.592], [10.405, 8.581, 15.318], [10.346, 1.162, 15.822], [1.292, 4.967, 19.581], [7.732, 1.881, 12.696], [0.201, 8.309, 17.482], [1.214, 1.547, 16.936], [6.789, 8.514, 19.596], [9.354, 6.563, 18.061], [5.543, 1.118, 17.983], [4.193, 3.172, 15.61], [8.501, 3.862, 17.767], [3.985, 1.307, 13.028], [7.592, 3.839, 16.207], [7.34, 5.261, 13.234], [2.946, 5.038, 15.866]]}, "structure_after_r2SCAN": {"cell_angstrom": [10.5, 10.5, 29.0], "elements": "O O O O O O Si O Si Si Si O O O O O Si Si Si O O O O O O Si Si Si O O O Si O O O O Si O O O O Si O O O O Si Si O O Si Si O O Si O O O O O Si Si Si Si O O O Si O O O Si O O Hf O O Hf O Hf O O O Hf O Hf O O O O Hf O Hf Hf Hf Hf O O O O O O Hf O O O Hf O Hf O O O O Hf O O Hf Hf O O O Hf O O Hf O Hf O O O Hf Hf O O O Hf Hf O O O O Hf O O O O Dy Dy O O O O O Dy Al O O Al Dy O O Al Al O", "tags": "10111001101101000101001001100010000101111001000010001111001111100101010121112212222122111221211121121122211112112222121221122112211122122111222111111111111111111111", "positions_angstrom": [[7.774, 4.25, 11.658], [5.072, 6.774, 6.539], [4.432, 7.251, 9.806], [5.624, 2.553, 11.141], [4.813, 8.952, 13.564], [7.881, 7.636, 6.202], [1.552, 8.604, 6.544], [6.585, 8.308, 10.893], [3.3, 6.016, 9.74], [4.148, 9.952, 6.377], [7.19, 9.783, 10.964], [3.81, 5.124, 10.996], [2.979, 3.093, 6.446], [5.784, 5.303, 13.078], [3.766, 5.393, 8.269], [9.77, 1.144, 8.634], [4.413, 2.364, 6.678], [3.32, 6.386, 16.362], [8.202, 1.289, 9.037], [3.526, 6.694, 13.04], [1.189, 4.68, 8.028], [5.832, 3.13, 6.37], [8.386, 6.468, 12.183], [2.469, 7.542, 7.409], [9.342, 5.638, 5.481], [0.688, 8.204, 13.894], [4.87, 1.167, 11.606], [9.357, 4.074, 5.927], [6.7, 7.83, 8.393], [0.802, 9.751, 7.408], [1.646, 6.28, 9.757], [0.252, 5.694, 8.889], [4.373, 0.968, 5.829], [9.897, 6.681, 7.889], [2.63, 5.498, 5.946], [6.923, 5.919, 9.968], [3.447, 0.871, 8.831], [5.672, 1.177, 15.765], [0.482, 9.931, 10.084], [3.509, 4.048, 13.312], [0.111, 8.542, 12.416], [7.42, 2.819, 6.65], [1.883, 1.278, 8.648], [0.664, 4.328, 15.828], [0.444, 3.66, 5.839], [4.423, 2.023, 8.266], [1.805, 4.212, 6.571], [0.62, 0.262, 8.647], [6.067, 0.07, 11.826], [3.784, 10.035, 7.969], [9.432, 7.019, 6.348], [6.34, 7.835, 6.816], [3.456, 7.727, 15.502], [9.638, 5.297, 10.003], [6.064, 7.294, 9.772], [0.947, 6.614, 14.016], [8.34, 2.939, 5.241], [7.462, 1.465, 7.583], [2.189, 8.993, 13.724], [3.818, 0.72, 10.423], [4.245, 5.281, 12.577], [8.27, 5.619, 10.826], [3.549, 8.08, 13.896], [3.541, 6.37, 6.994], [8.438, 3.956, 7.326], [7.354, 0.002, 9.525], [2.795, 9.296, 5.672], [7.216, 2.734, 11.388], [5.598, 9.187, 6.252], [8.668, 9.837, 11.525], [0.24, 7.899, 5.805], [10.277, 9.892, 11.59], [8.486, 3.083, 21.317], [7.72, 0.158, 17.477], [3.065, 6.578, 19.281], [8.455, 4.389, 14.342], [8.486, 10.084, 21.318], [4.648, 1.329, 21.815], [2.283, 0.056, 17.56], [1.982, 6.578, 22.91], [8.53, 1.331, 23.275], [11.014, 6.58, 21.516], [11.013, 3.08, 21.518], [8.411, 3.127, 19.241], [3.277, 4.829, 23.286], [1.982, 3.078, 22.91], [1.967, 6.408, 17.254], [5.172, 10.196, 18.123], [9.387, 1.379, 19.687], [8.529, 4.831, 23.273], [7.237, 3.078, 22.904], [4.561, 8.182, 19.594], [9.9, 4.83, 21.802], [3.08, 3.193, 19.125], [5.861, 4.609, 18.072], [8.756, 9.994, 19.15], [0.836, 1.329, 23.33], [1.438, 2.719, 17.967], [6.107, 8.771, 16.014], [6.09, 1.328, 23.336], [8.521, 1.994, 15.565], [6.647, 2.5, 18.389], [1.983, 10.078, 22.91], [0.836, 4.83, 23.332], [3.236, 6.582, 21.328], [7.224, 4.774, 19.55], [10.928, 4.731, 17.756], [9.749, 4.749, 19.662], [6.105, 10.081, 14.594], [11.012, 10.078, 21.519], [2.114, 8.324, 19.137], [3.911, 1.408, 19.69], [5.76, 10.079, 21.523], [7.236, 6.578, 22.904], [3.277, 1.332, 23.287], [6.089, 8.328, 23.335], [5.877, 8.178, 17.866], [9.9, 1.329, 21.803], [8.03, 10.027, 14.41], [3.235, 3.083, 21.327], [8.487, 6.583, 21.317], [8.436, 6.535, 19.145], [4.436, 6.473, 17.564], [3.277, 8.331, 23.284], [4.649, 8.328, 21.813], [9.808, 8.29, 19.651], [1.66, 4.761, 14.245], [6.09, 4.829, 23.335], [8.529, 8.33, 23.272], [10.079, 10.075, 17.66], [3.408, 10.041, 19.096], [9.206, 0.095, 15.896], [0.835, 8.328, 23.332], [5.761, 3.079, 21.523], [2.78, 2.04, 15.446], [7.237, 10.078, 22.905], [9.9, 8.329, 21.802], [0.978, 3.21, 13.235], [4.222, 3.409, 17.523], [6.935, 6.409, 17.743], [5.761, 6.578, 21.521], [4.648, 4.828, 21.814], [3.235, 10.085, 21.328], [4.44, 4.851, 19.671], [6.424, 4.107, 16.164], [8.044, 2.515, 10.017], [9.528, 2.353, 13.654], [2.054, 1.231, 13.58], [0.195, 0.695, 12.447], [10.496, 8.791, 15.248], [10.946, 1.067, 15.355], [1.89, 4.919, 19.276], [7.701, 1.937, 12.646], [0.662, 8.277, 17.512], [1.655, 1.471, 16.678], [7.388, 8.44, 19.119], [9.859, 6.501, 17.705], [6.177, 1.023, 17.466], [4.602, 3.122, 15.214], [9.031, 3.833, 17.421], [4.201, 1.297, 13.056], [8.101, 3.661, 15.918], [7.527, 5.294, 13.199], [3.368, 5.074, 15.498]]}, "notes_on_the_results": {"known_limit": "Where our DFT code holds a lanthanide's 4f shell in the core, it uses pslibrary's PAW files with an added f projector. That projector was set by agreement with VASP, so a repeat in VASP isn't wholly independent. "}, "run_times": ["melt and quench of 2 cells with the learned potential PET-MAD, 64 runs (164 atoms): 2,225 to 6,183 s each on 4 vCPUs (AMD EPYC, Intel Xeon).", "r²SCAN relaxation in our DFT code, 128 runs (164 atoms): 113 to 864 s each on 16 vCPUs (AMD EPYC, Intel Xeon).", "HSE06 single point in our DFT code, 4 runs (164 atoms): 510 to 821 s each on 16 vCPUs (AMD EPYC, Intel Xeon)."]}